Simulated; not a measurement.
{"title": "The resistivity that dilute Cu adds to Ru", "method": "Plane-wave PAW DFT in our DFT code, at 570 eV with a Fermi–Dirac smearing of 0.1 eV. In a small cell of 72 sites, r²SCAN relaxed each defect from one or more shaken starts with no symmetry, and the lowest end was searched for lower electronic and magnetic states in each functional but LAK, which is run without spin, and only where r²SCAN finds no moment. A moment that gains under 0.01 eV is dropped. That form, and up to two within 0.2 eV of it, were then relaxed with their symmetry held in a large cell of 216 sites at the crystal's own lattice, which chose between them. The resistivity is that of a lone defect in the infinite metal, to all orders in the large cell's self-consistent potential (on 4×4×4 k-points), and is averaged over its equivalent sites and orientations. One at.% is one defect for each 100 of the crystal's atoms. PBEsol, RPBE and LAK take the same structure, scaled to their own volume of the crystal. It's the cold, dilute limit, with no phonons, clusters or Kondo effect, and with no spin–orbit coupling unless that is named.", "our tests": "In our r²SCAN tests on about ten symmetric defects in six good metals, a denser mesh or a smearing of 0.04 eV changed the resistivity by at most 2%, and a cell of half the size by at most 4% (or 5% for one very weak scatterer). On 28 impurities' places, about twice as many fresh starts of the same kinds found nothing lower by more than about 0.01 eV, but other kinds of start often did. The functionals' spread is no bound on the error. Where H, B, C, N, O, F, P, S, Cl or Ar stands for a host atom, it was also searched from farther off that site. That found a lower form or pair at about one site in five, as their records say. Other guests had that search only in a few roomy hosts. About 600 of the searched sites also had a wider search in VASP, which led to a still lower form or pair at about 4% of them, so some of the rest probably have one too.", "lab check": "This method passed its lab check on elemental metals. The main method differed from the measured residual resistivities of 67 solutes and vacancies, in 12 elemental metals, by 30% on average, where our limit for passing is 35%. The 6 vacancies were off by a factor of 1.6 on average (5 too high), and the 12 solutes in cobalt by a factor of 1.6 on average (11 too low). The worst was a magnetic solute, too low by a factor of 4.9 in r²SCAN, but within a quarter in three other functionals. The main method differed from 6 less certain values, among them Ru's only two, by a factor of 2.3 on average. We found no measurement for Rh, Ir or a compound.", "host": {"formula": "Ru", "structure": "hcp", "space group": "P6_3/mmc (194)", "a, b and c in r²SCAN, Å": [2.705, 2.705, 4.264]}, "defects": [{"defect": "Cu on the Ru site", "the added resistivity in the dilute limit, in µΩ·cm per at.%, as a mean over directions": {"r²SCAN": 4.99, "PBEsol": 5.0, "RPBE": 5.05, "LAK": 5.07}, "the methods' range, as % of their mean": 2, "that resistivity along each axis, in r²SCAN": {"a": 5.37, "c": 4.23}, "that resistivity from the small cell, in r²SCAN": {"relaxed": 4.97, "with the host's atoms left on their sites": 4.92}, "the relaxed defect, in r²SCAN": {"nearest atoms' distances from it, Å (and those of their sites in the perfect crystal)": ["6 Ru at 2.65 (2.64)", "6 Ru at 2.71 (2.70)"], "largest move of a host atom, Å": 0.02, "swelling of the crystal at a fixed number of sites, Å³, from the stress": -1.2, "Bader charge, e": 0.07}, "search": {"starts": 1}}], "series": ["The resistivity of Cu in place of an atom in conductors for wiring", "The resistivity of foreign atoms on the Ru site of Ru"], "structures, in r²SCAN": {"crystal": {"primitive vectors, Å": [[2.7045, 0.0, 0.0], [-1.3523, 2.3422, 0.0], [0.0, 0.0, 4.2635]], "atoms, Å": ["Ru 0 1.5615 1.0659", "Ru 1.3523 0.7807 3.1976"], "supercell, in primitive vectors": [[3, -3, 0], [-3, -6, 0], [0, 0, -4]]}, "Cu on the Ru site": {"place in the crystal, Å": [0.0, 1.561, 1.066], "nearest atoms, from there": ["Cu 0 0 0", "Ru 0 1.551 -2.15", "Ru 0 1.551 2.15", "Ru 1.343 -0.775 -2.15", "Ru 1.343 -0.775 2.15", "Ru -1.343 -0.775 -2.15", "Ru -1.343 -0.775 2.15", "Ru 2.708 0.001 0", "Ru 1.355 2.345 0", "Ru -1.355 2.345 0", "Ru 1.354 -2.346 0", "Ru -1.354 -2.346 0", "Ru -2.708 0.001 0", "Ru 2.703 1.561 -2.128", "Ru 2.703 1.561 2.128", "Ru 0 -3.121 -2.128", "Ru 0 -3.121 2.128", "Ru -2.703 1.561 -2.128", "Ru -2.703 1.561 2.128", "Ru 0 0 4.261", "Ru 0 0 -4.261"]}}, "run_times": ["r²SCAN relaxation of the perfect crystal in our DFT code (2 atoms): 9 s on 8 vCPUs (AMD EPYC).", "r²SCAN relaxations from several starts, without symmetry, in our DFT code (72 atoms): 628 s on 16 vCPUs (AMD EPYC).", "r²SCAN search for lower electronic states in our DFT code (72 atoms): 926 s on 16 vCPUs (AMD EPYC).", "PBEsol stresses of the perfect crystal, for its volume, in our DFT code (2 atoms): 14 s on 8 vCPUs (AMD EPYC).", "PBEsol search for lower electronic states in our DFT code (72 atoms): 197 s on 16 vCPUs (AMD EPYC).", "RPBE stresses of the perfect crystal, for its volume, in our DFT code (2 atoms): 15 s on 8 vCPUs (AMD EPYC).", "RPBE search for lower electronic states in our DFT code (72 atoms): 150 s on 16 vCPUs (AMD EPYC).", "r²SCAN relaxation in our DFT code (216 atoms): 286 s on 16 vCPUs (AMD EPYC).", "r²SCAN residual resistivity in our DFT code, in which at least one calculation stopped for want of memory: 382 s on 16 vCPUs (AMD EPYC).", "r²SCAN residual resistivity in our DFT code (216 atoms): 29 s on one H200.", "PBEsol residual resistivity in our DFT code (216 atoms): 422 s on 16 vCPUs (AMD EPYC).", "RPBE residual resistivity in our DFT code (216 atoms): 414 s on 16 vCPUs (AMD EPYC).", "LAK stresses of the perfect crystal, for its volume, in our DFT code (2 atoms): 19 s on 8 vCPUs (AMD EPYC).", "LAK residual resistivity in our DFT code, in which at least one calculation stopped for want of memory: 210 s on 16 vCPUs (AMD EPYC).", "LAK residual resistivity in our DFT code (216 atoms): 39 s on one H200.", "r²SCAN residual resistivity in our DFT code, 2 runs (72 atoms): 75 to 85 s each on 16 vCPUs (AMD EPYC).", "r²SCAN single point on the perfect supercell in our DFT code, 2 runs (72 to 216 atoms): 18 to 61 s each on 16 vCPUs (AMD EPYC).", "PBEsol single point on the perfect supercell in our DFT code (216 atoms): 57 s on 16 vCPUs (AMD EPYC).", "RPBE single point on the perfect supercell in our DFT code (216 atoms): 56 s on 16 vCPUs (AMD EPYC).", "r²SCAN stresses of the perfect crystal, for its volume, in our DFT code (2 atoms): 17 s on 8 vCPUs (AMD EPYC)."]}